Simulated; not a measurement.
{"formula": "BaAu2GaSi", "space_group": "P4/nmm", "property": "relaxed structure and formation energy", "method": {"name": "r²SCAN", "program": "our DFT code", "known_error": "On alloys and other crystals with few anions or none in our tests, it missed measured formation enthalpies by 0.05 eV per atom and volumes by 1.5% on average. Its competing phases and elements may have used any of our builds. Put on one zero, their energies agreed within 0.13 meV per atom in nine of ten, but about one magnetic run in fifty ended in another state."}, "notes": ["A learned potential took the relaxation's first steps, and DFT finished it. No distortion of lower symmetry was looked for, except any that an order of spins or orbitals brings, so the crystal may be unstable against one.", "The values with spin–orbit coupling rest on a further run, with no atom moved. All the others leave it out. In our tests on six compounds, our DFT code and VASP differed by 0.01 eV per atom on average in the coupling's effect on the formation energy.", "The hull is built from a list of measured and predicted phases of these elements, in the same method. Most of those were relaxed by a learned potential and then loosely by DFT, which in a few left the potential's cell as it was.", "In our tests the cohesive energies of 22 transition metals missed by 0.4 eV per atom on average, and a compound carries its elements' errors in proportion.", "The states at the Fermi level are averaged over about 0.1 eV.", "A label such as Au1 counts that element's sites, in the structure's order.", "The formation energy is relative to bcc Ba, fcc Au, α-Ga and diamond Si.", "Our list of phases has no other structure of this formula, so none was compared."], "values": {"formation_energy_eV_per_atom": -0.558, "energy_above_hull_meV_per_atom": 21, "cohesive_energy_eV_per_atom": 3.84, "band_gap_eV": 0.0, "states_at_fermi_level_per_eV_per_atom": 0.46, "unenhanced_sommerfeld_coefficient_mJ_per_K2_per_mol_of_atoms": 1.1, "density_g_per_cm3": 9.53, "volume_Å3_per_atom": 21.91, "magnetic_order": "none", "formation_energy_with_spin_orbit_eV_per_atom": -0.577, "band_gap_with_spin_orbit_eV": 0.0, "states_at_fermi_level_with_spin_orbit_per_eV_per_atom": 0.46, "dimensions_of_bonding": 3, "is_polar": false, "nearest_neighbours_Å": {"Au–Si": 2.56, "Au–Ga": 2.68, "Ba–Au": 3.46}, "neighbours": {"Ba": "8 Au at 3.46 Å, 4 Si at 3.48 Å and 4 Ga at 3.50 Å [1 more Si at 3.91 Å]", "Au1": "4 Si at 2.62 Å, 4 Au at 3.23 Å and 4 Ba at 3.46 Å", "Au2": "1 Si at 2.56 Å, 4 Ga at 2.68 Å and 4 Ba at 3.46 Å", "Ga": "4 Au at 2.68 Å, 4 Ga at 3.23 Å and 4 Ba at 3.50 Å", "Si": "5 Au (1 at 2.56 and 4 at 2.62 Å) and 4 Ba at 3.48 Å [1 more Ba at 3.91 Å]"}, "lowest_mixture_of_other_formulas": [{"formula": "BaAu3Si", "space_group": "P4/nmm", "share_of_atoms": 0.526, "formation_energy_eV_per_atom": -0.612, "structure_is_from": "OQMD"}, {"formula": "BaAuGa3", "space_group": "Cmcm", "share_of_atoms": 0.333, "formation_energy_eV_per_atom": -0.594, "structure_is_by_analogy": true}, {"formula": "Ba4Au3Si20", "space_group": "Pm-3n", "share_of_atoms": 0.101, "formation_energy_eV_per_atom": -0.325, "structure_is_from": "the Materials Project"}, {"formula": "Ba2AuSi3", "space_group": "Fddd", "share_of_atoms": 0.039, "formation_energy_eV_per_atom": -0.658, "structure_is_by_analogy": true}], "energy_above_that_mixture_meV_per_atom": 21}, "structure": {"origin_choice": 2, "cell": {"a": 4.562, "c": 10.53}, "sites": [["Ba", "2c", 0.25, 0.25, 0.2475], ["Au", "2a", 0.75, 0.25, 0], ["Au", "2c", 0.25, 0.25, 0.6337], ["Ga", "2b", 0.75, 0.25, 0.5], ["Si", "2c", 0.25, 0.25, 0.8767]], "relaxed_in": "r²SCAN", "before_relaxation": {"source": "a calculated one from the Open Quantum Materials Database", "space_group": "P4/nmm", "origin_choice": 2, "cell": {"a": 4.616, "c": 10.57}, "sites": [["Ba", "2c", 0.25, 0.25, 0.2467], ["Au", "2a", 0.75, 0.25, 0], ["Au", "2c", 0.25, 0.25, 0.6355], ["Ga", "2b", 0.75, 0.25, 0.5], ["Si", "2c", 0.25, 0.25, 0.8775]]}}, "notes_on_the_results": {"notes": ["No lower state came from starting with parallel spins."]}, "run_times": {"relaxation_and_ground_state": ["The learned potential PET-MAD, first guess at the structure, which DFT may not use (10 atoms): 13 s on 4 vCPUs (AMD EPYC).", "Our DFT code, r²SCAN single point, 5 runs (10 atoms): from 10 s (144 k-points, light settings) to 20 s (144 k-points, spin-polarised, light settings) on 4 vCPUs (AMD EPYC), summing to 75 s.", "Our DFT code, r²SCAN relaxation (10 atoms, 192 k-points, 5 steps): 9 s on 16 vCPUs (AMD EPYC).", "Our DFT code, r²SCAN single point with band energies (10 atoms, 196 k-points, bands at 121 k-points): 11 s on 16 vCPUs (AMD EPYC).", "Our DFT code, r²SCAN single point with density of states (10 atoms, 147 k-points, 1,176-point k-mesh for the density of states): 10 s on 16 vCPUs (AMD EPYC).", "Our DFT code, r²SCAN+SOC single point with density of states (10 atoms, 147 k-points, 1,176-point k-mesh for the density of states): 32 s on 16 vCPUs (AMD EPYC).", "Together these used 22 vCPU-minutes."]}}